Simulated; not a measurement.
{"material": "amorphous Si₁₆Sb₁₀Te₅₇Se₁₇", "family": "selector and phase-change alloys", "design": {"base": "Te", "second": "Se", "second_percent": 17, "third": "Si", "third_percent": 16, "fourth": "Sb", "fourth_percent": 10}, "nominal_atomic_percent": {"Sb": 10.0, "Se": 17.0, "Si": 16.0, "Te": 57.0}, "method": "One cell of this glass, which learned potentials quenched from the melt and DFT then relaxed. One cell's values scatter about the glass's. The melts were cooled under a load, which was chosen to bring six trial glasses near their measured densities. So fast a quench leaves more disorder than a real glass has, and the composition may really crystallise or unmix. VASP then calculated the cells in r²SCAN+rVV10 at one k-point, without spin. A cell counts as relaxed if no force is over 0.15 eV/Å. A learned potential proposes how the ions follow a strain or a field, and directions in which it slides are pinned. That can leave one cell's modulus a fifth too high. The moduli are Voigt's averages, an upper bound. Neighbours are counted within 0.4 Å of the sum of their covalent radii but not across four-membered rings, and their means are over the atoms. The mean bond length averages each kind of bond's median. The formation energy is from the elements' crystals and molecules, whose runs had their own cutoff and k-meshes, with no correction. The electrons' responses are plain r²SCAN's. The spectrum is of independent electrons on a finer mesh, with the empty bands raised by HSE06's shift. Tauc's line is fitted where α is 100,000 to 400,000 per cm. The index is at 1550 nm, from that spectrum alone. The index leaves out the defects' absorption, below the Tauc gap or under 0.25 eV in r²SCAN. A nearly gapless cell's index can be a fifth from the others'.", "check_against_measurements": {"summary": "Against measurements on chalcogenide films and glasses, this method's mean error, and its root-mean-square error in a change, were: density 3% low and 4% (32 cases, and 1 with no value); Young's modulus 14% low and 20% (32 cases); index 7% high and 11% (18 cases); dielectric constant κ 4% high and 24% (8 cases, and 2 with no value); Tauc gap 22% low and 29% (27 cases). Over amorphous materials of all sorts, they were 1% high and 2% for 50 bond lengths, and 1% high and 13% for 53 coordination numbers. Between like materials the Tauc gap did no better than predicting no change. There were too few cases to judge dielectric constant κ. No formation energy or thermal conductivity was compared.", "properties": {"density": {"bar": "met", "least_change_taken_as_resolved": "10%"}, "Young's modulus": {"bar": "missed, with an error in a change of 20%, against a bar of 13% and 44% for predicting no change", "least_change_taken_as_resolved": "22%"}, "refractive index": {"bar": "missed, with an error in a change of 11%, against a bar of 3.5% and 22% for predicting no change", "least_change_taken_as_resolved": "13%"}, "mean bond length": {"bar": "missed, with an error in a change of 2.7% among films, against a bar of 2% and 22% for predicting no change", "least_change_taken_as_resolved": "4%"}, "mean coordination number": {"bar": "missed, with an error in a change of 13% (15% among films), against a bar of 10% and 69% for predicting no change", "least_change_taken_as_resolved": "17%"}}, "failed": {"Tauc gap, between like materials": "an error in a change of 29%, against a bar of 9% and 24% for predicting no change"}}, "atoms_in_the_cell": {"Sb": 10, "Se": 17, "Si": 16, "Te": 57}, "density_g_per_cm3": 4.685, "youngs_modulus_gpa": 12.75, "mean_coordination": 2.5, "mean_bond_length_angstrom": 2.613, "formation_energy_ev_per_atom": -0.06, "bulk_modulus_gpa": 11.576, "shear_modulus_gpa": 4.843, "failures": [], "structure_from_the_learned_potential": {"cubic_cell_side_angstrom": 15.171, "positions_angstrom": {"Sb": [[12.297, 6.74, 6.651], [12.354, 3.856, 9.447], [5.608, 0.136, 9.537], [4.699, 11.84, 7.724], [15.151, 8.817, 6.587], [11.078, 7.542, 11.288], [0.629, 0.912, 8.161], [3.903, 13.079, 1.229], [2.619, 8.807, 10.166], [13.961, 3.575, 5.936]], "Se": [[11.433, 11.011, 13.395], [3.551, 8.68, 3.74], [5.45, 8.426, 7.266], [13.24, 10.069, 5.153], [13.37, 10.079, 1.665], [1.398, 8.316, 0.53], [13.068, 6.833, 15.053], [15.137, 14.688, 12.424], [14.17, 12.348, 7.996], [14.409, 9.826, 13.334], [7.064, 8.532, 4.049], [8.04, 11.607, 13.016], [4.72, 5.163, 13.496], [1.827, 10.575, 6.099], [2.477, 12.599, 9.213], [5.457, 2.302, 0.272], [13.632, 13.554, 0.456]], "Si": [[4.346, 6.477, 7.675], [5.434, 9.385, 2.641], [14.605, 0.167, 14.57], [4.765, 4.473, 0.514], [1.198, 12.347, 7.394], [9.438, 9.996, 13.92], [13.708, 1.24, 11.873], [1.366, 8.969, 13.515], [0.196, 13.765, 1.958], [13.16, 8.603, 3.413], [8.146, 12.656, 8.988], [14.156, 5.488, 1.404], [14.353, 8.719, 0.136], [5.225, 2.946, 13.254], [10.042, 12.432, 12.248], [5.161, 7.792, 5.079]], "Te": [[1.502, 3.205, 6.829], [6.036, 2.468, 4.594], [10.242, 5.96, 1.712], [1.361, 0.619, 0.975], [10.795, 9.074, 7.198], [10.835, 7.663, 3.838], [13.086, 2.136, 14.156], [8.882, 7.701, 13.158], [4.812, 11.241, 14.398], [5.124, 5.534, 9.966], [11.621, 15.119, 3.346], [4.43, 5.402, 5.402], [3.863, 14.572, 12.979], [14.302, 9.969, 9.038], [4.809, 14.534, 6.859], [14.99, 6.836, 3.453], [5.801, 11.846, 2.921], [8.705, 0.772, 2.099], [1.589, 7.001, 12.03], [1.643, 11.728, 2.1], [9.212, 7.901, 9.172], [0.805, 4.34, 0.059], [12.53, 3.81, 2.318], [1.56, 14.331, 5.787], [5.525, 8.256, 0.384], [9.116, 11.981, 4.354], [14.919, 3.0, 10.565], [7.927, 4.914, 10.526], [8.306, 15.15, 8.76], [10.467, 12.238, 1.754], [7.272, 2.41, 11.862], [4.828, 2.727, 8.44], [8.683, 4.36, 3.414], [9.183, 9.839, 1.22], [10.306, 14.863, 12.918], [3.153, 1.966, 12.182], [10.017, 5.226, 7.354], [2.63, 11.04, 12.737], [2.77, 4.809, 1.953], [13.502, 6.477, 9.25], [14.238, 13.832, 4.235], [13.15, 1.124, 7.186], [10.422, 3.217, 5.375], [6.27, 5.891, 1.9], [7.172, 3.127, 7.041], [10.677, 13.962, 5.602], [7.736, 11.307, 6.935], [6.009, 12.064, 10.235], [7.04, 15.101, 4.231], [10.835, 4.728, 11.727], [10.386, 11.849, 9.837], [8.374, 13.835, 0.336], [6.628, 14.819, 12.966], [11.663, 0.558, 10.546], [14.863, 2.694, 3.489], [5.346, 8.268, 10.808], [1.961, 6.691, 8.318]]}}, "structure_relaxed_by_dft": {"cubic_cell_side_angstrom": 15.389, "positions_angstrom": {"Sb": [[12.383, 6.678, 6.791], [12.487, 3.75, 9.817], [5.898, 0.443, 9.713], [4.715, 12.359, 7.803], [0.023, 8.668, 6.856], [11.24, 7.651, 11.458], [0.619, 0.606, 8.212], [3.766, 13.21, 1.462], [2.794, 8.894, 10.393], [14.561, 3.665, 6.143]], "Se": [[11.479, 11.166, 13.496], [3.708, 8.963, 3.78], [5.554, 8.688, 7.327], [13.554, 10.057, 5.422], [13.598, 10.275, 1.867], [1.443, 8.662, 0.565], [13.339, 7.034, 0.09], [0.042, 14.892, 12.625], [14.388, 12.099, 8.359], [14.512, 9.994, 13.653], [7.189, 8.59, 4.009], [8.051, 11.675, 13.203], [4.578, 5.236, 13.46], [1.873, 10.431, 6.45], [2.542, 12.567, 9.471], [5.137, 2.435, 0.135], [14.01, 13.436, 0.334]], "Si": [[4.528, 6.696, 7.807], [5.599, 9.503, 2.604], [14.881, 15.33, 14.807], [4.804, 4.694, 0.291], [1.178, 12.218, 7.721], [9.531, 10.133, 14.131], [13.919, 1.186, 12.18], [1.295, 9.229, 13.744], [0.012, 13.882, 2.122], [13.477, 8.738, 3.571], [8.305, 13.024, 8.979], [14.5, 5.695, 1.555], [14.579, 8.973, 0.282], [5.165, 3.031, 13.311], [10.026, 12.562, 12.394], [5.286, 8.027, 5.144]], "Te": [[1.765, 2.796, 6.856], [5.746, 2.599, 4.289], [10.486, 6.09, 1.848], [1.332, 0.421, 1.065], [10.995, 9.055, 7.43], [11.12, 7.844, 3.92], [13.335, 1.918, 14.53], [9.062, 7.804, 13.354], [4.642, 11.413, 14.779], [5.468, 5.685, 10.024], [11.553, 15.297, 2.975], [4.521, 5.648, 5.508], [3.971, 14.82, 13.275], [14.587, 9.738, 9.352], [4.693, 15.116, 7.264], [15.379, 7.042, 3.551], [6.023, 12.001, 2.703], [8.387, 0.881, 1.704], [1.554, 7.233, 12.29], [1.614, 12.046, 2.805], [9.368, 7.823, 9.313], [0.907, 4.475, 0.246], [12.92, 3.973, 2.475], [1.254, 14.157, 6.112], [5.665, 8.421, 0.297], [9.456, 11.995, 4.253], [15.007, 3.093, 10.972], [8.235, 5.016, 10.916], [8.64, 0.133, 8.99], [10.587, 12.525, 1.645], [7.41, 2.536, 12.179], [5.25, 2.967, 8.401], [8.923, 4.483, 3.489], [9.421, 9.955, 1.223], [10.386, 14.987, 13.106], [3.309, 1.846, 12.053], [10.093, 5.141, 7.39], [2.637, 11.225, 12.89], [2.984, 5.233, 1.899], [13.632, 6.348, 9.399], [13.941, 14.231, 4.15], [13.397, 1.336, 7.33], [10.635, 3.277, 5.317], [6.726, 5.969, 1.26], [7.319, 2.887, 6.566], [10.151, 14.542, 5.198], [7.858, 11.806, 6.859], [6.139, 12.5, 10.237], [6.474, 0.063, 3.579], [11.017, 4.867, 12.115], [10.382, 11.985, 9.986], [8.326, 14.01, 0.144], [6.731, 15.014, 13.093], [11.918, 0.449, 10.819], [15.206, 2.798, 3.607], [5.512, 8.355, 11.023], [2.15, 6.694, 8.624]]}}, "run_times": ["melt and quench on a learned NEP in LAMMPS, and an anneal on PET-MAD-S 1.6, 6 runs (100 atoms): 1,030 to 1,109 s each on 4 vCPUs (AMD EPYC).", "r²SCAN+rVV10 relaxation in VASP, 6 runs (100 atoms): 991 to 1,786 s each on 16 vCPUs (AMD EPYC, Intel Xeon).", "r²SCAN response to a field in VASP, with no result, 2 runs: 128 to 6,574 s each on 16 vCPUs (AMD EPYC, Intel Xeon).", "r²SCAN+rVV10 elastic constants in VASP, 6 runs (100 atoms): 995 to 2,344 s each on 16 vCPUs (AMD EPYC, Intel Xeon).", "HSE06 levels in VASP, 4 runs (100 atoms): 193 to 263 s each on 16 vCPUs (AMD EPYC, Intel Xeon).", "r²SCAN optical spectrum in VASP, 4 runs (100 atoms): 819 to 1,725 s each on 16 vCPUs (AMD EPYC).", "r²SCAN response to a field in VASP, 2 runs (100 atoms): 4,127 to 8,088 s each on 16 vCPUs (AMD EPYC, Intel Xeon).", "r²SCAN+rVV10 force constants in VASP (100 atoms): 545 s on 16 vCPUs (Intel Xeon)."]}